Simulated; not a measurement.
{"formula": "RbAgUS3", "space_group": "Cmcm", "property": "surface energy and band edges", "of": {"face": "(0 1 0)", "termination": "Rb, with 2 S at 1.68 Å beneath it as cut"}, "method": {"name": "r²SCAN+rVV10 on a slab", "program": "dft", "known_error": "Magnets with a gap are untested, and on ten faces of other crystals ionisation energies were on average 0.8 eV too low in r²SCAN and 0.4 eV off in HSE06, and up to 1.7 and 1.1 too low."}, "notes": ["The slab was started in the crystal's magnetic order, and no other was tried at the face.", "Its f electrons can settle in other orbitals than the crystal's, which isn't checked directly. In our tests that moved a metal's surface energy by about 0.1 J/m², and made an oxide's far too high.", "The band edges are the crystal's own, and leave out the face's states in the gap.", "The moments are sizes, for each element's outermost atoms, however deep those lie. Each is within a sphere whose radius is about 0.4 of its atom's shortest bond, so a change in that bond at the face changes the value by that alone.", "The cut breaks 18.5 Rb–S (3.57 to 3.58 Å) bonds per nm², for the two new faces together.", "The slab's atoms weren't shaken in DFT, so any distortion that orders the orbitals at the face may have been missed. In our tests with a U on six faces whose ions have a choice of orbitals, shaking lowered two surface energies, by 12 and 23%.", "The slab is bare and stoichiometric. A learned potential (PET-OMat) chose its cut and starting positions, from which r²SCAN+rVV10 relaxed it, with its middle held. A reconstruction may have been missed.", "The remaining notes are on the crystal's structure and ground state.", "A partly filled 5f shell has several states in r²SCAN, and a calculation can end in one that is up to 0.1 eV per atom above the lowest, with another gap and another ranking of the magnetic orders.", "The ground state's moments on uranium are the spins alone, without the orbital moments that spin–orbit coupling brings. The real moments on uranium, and their order, may be quite different, or they may vanish.", "r²SCAN puts the filled 5f levels of uranium too high and the empty ones too low, so the real gap may be much wider than r²SCAN's.", "r²SCAN+rVV10 can choose the wrong magnetic order, or give one to a crystal that really has none."], "caution": "The crystal's structure or ground state is in some doubt; see the notes after the results.", "structure": {"cell": {"a": 4.108, "b": 14.315, "c": 10.503}, "sites": [["Rb", "4c", 0, 0.2587, 0.25], ["Ag", "4c", 0, 0.5461, 0.25], ["U", "4a", 0, 0, 0], ["S", "4c", 0, 0.9408, 0.25], ["S", "8f", 0, 0.376, 0.5401]], "relaxed_in": "r²SCAN+rVV10", "starting_structure": "a measured one from the Crystallography Open Database", "slab": {"atoms": 36, "thickness_A": 21.5, "surface_cell": {"a": 4.11, "b": 10.5, "gamma": 90.0}}}, "values": {"surface_energy_J_per_m2": 0.46, "ionisation_energy_eV": 2.66, "electron_affinity_eV": 2.24, "gap_at_face_eV": 0.24, "filled_surface_states_above_valence_top_eV": 0.18, "tensile_surface_stress_averaged_over_directions_N_per_m": -0.2, "outer_atoms_move_out_from_slab_middle_A": {"Rb": -0.33}, "moment_within_spheres_of_topmost_atoms_μB": {"U": 1.92}, "their_moment_within_spheres_in_the_crystal_μB": {"U": 1.93}}, "ground_state": {"method": "r²SCAN+rVV10", "program": "dft", "energy_above_hull_meV_per_atom": 0, "magnetic_order": "antiferromagnetic"}, "notes_on_the_results": {"notes": ["A thinner slab gives 0.45 J/m² at the end of its relaxation, but 0.44 in its final run, which may be in another state of its spins or orbitals.", "A calculation of the band edges in HSE06 failed.", "Spin–orbit coupling is left out, which can narrow the gap, and move a band edge by up to about 1 eV if that has U character.", "Another cut of this face gives 0.5 J/m².", "The remaining notes are on the crystal's structure and ground state.", "In its magnetic order, a distortion shifts atoms by up to 0.01 Å, which is averaged out in the structure that is given."]}, "run_times": {"this_property": ["The learned potential PET-OMat, first guess at the structure, which DFT may not use (12 atoms): 9 s on 4 vCPUs (AMD EPYC).", "The learned potential PET-OMat, screening and relaxations of candidate slabs, 4 runs (at most 96 atoms): from 49 s (1 face) to 6.0 min (16 faces) on 16 vCPUs (AMD EPYC), summing to 10 min.", "r²SCAN+rVV10 relaxation in a fixed cell, 13 runs (spin-polarised, cell with vacuum): from 45 s (24 atoms, 18 k-points, 5 steps) to 8.0 min (36 atoms, 45 k-points, 4 steps) on 16 vCPUs (AMD EPYC), summing to 48 min.", "r²SCAN+rVV10 single point, 21 runs (spin-polarised): from 31 s (12 atoms, 112 k-points) to 15 min (36 atoms, 112 k-points, cell with vacuum) on 16 vCPUs (AMD EPYC), summing to 1.9 h.", "r²SCAN+rVV10 single point with band energies, 4 runs (spin-polarised): from 14 s (12 atoms, 81 k-points, bands at 1 k-point) to 14 min (36 atoms, 112 k-points, bands at 35 k-points, cell with vacuum) on 16 vCPUs (AMD EPYC), summing to 24 min.", "r²SCAN+rVV10 single point with band energies (12 atoms, 24 k-points, bands at 1 k-point, spin-polarised): 24 s on 4 vCPUs (AMD EPYC).", "HSE06 single point with band energies, 2 runs (12 atoms, 24 k-points, bands at 5 k-points, spin-polarised): 12 to 13 min each on 16 vCPUs (AMD EPYC).", "PBEsol+U single point, 2 runs (12 atoms, 10 k-points, spin-polarised): 16 to 90 s each on 4 vCPUs (AMD EPYC).", "PBEsol+U search for the lowest filling of the orbitals (12 atoms, 10 k-points, spin-polarised, light settings): 4.6 min on 4 vCPUs (AMD EPYC).", "Together these used 59 vCPU-hours.", "These runs were for 7 cuts of its faces together."]}}